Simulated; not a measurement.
{"formula": "Ca4YAu5", "space_group": "P4/mmm", "property": "relaxed structure and formation energy", "method": {"name": "r²SCAN", "program": "our DFT code", "known_error": "On alloys and other crystals with few anions or none in our tests, it missed measured formation enthalpies by 0.05 eV per atom and volumes by 1.5% on average. Its competing phases and elements may have used any of our builds. Put on one zero, their energies agreed within 0.13 meV per atom in nine of ten, but about one magnetic run in fifty ended in another state."}, "notes": ["A learned potential took the relaxation's first steps, and DFT finished it. No distortion of lower symmetry was looked for, except any that an order of spins or orbitals brings, so the crystal may be unstable against one.", "The values with spin–orbit coupling rest on a further run, with no atom moved. All the others leave it out. In our tests on six compounds, our DFT code and VASP differed by 0.01 eV per atom on average in the coupling's effect on the formation energy.", "The hull is built from a list of measured and predicted phases of these elements, in the same method. Most of those were relaxed by a learned potential and then loosely by DFT, which in a few left the potential's cell as it was.", "In our tests the cohesive energies of 22 transition metals missed by 0.4 eV per atom on average, and a compound carries its elements' errors in proportion.", "The states at the Fermi level are averaged over about 0.1 eV.", "A label such as Ca1 counts that element's sites, in the structure's order.", "The formation energy is relative to fcc Ca, hcp Y (ferromagnetic in r²SCAN, unlike the real metal; the moments lower that metal by about 40 meV per Y atom) and fcc Au.", "Our list of phases has no other structure of this formula, so none was compared."], "structure": {"cell": {"a": 3.604, "c": 18.037}, "sites": [["Ca", "2g", 0, 0, 0.1998], ["Ca", "2g", 0, 0, 0.4001], ["Y", "1a", 0, 0, 0], ["Au", "1d", 0.5, 0.5, 0.5], ["Au", "2h", 0.5, 0.5, 0.0921], ["Au", "2h", 0.5, 0.5, 0.3007]], "relaxed_in": "r²SCAN", "before_relaxation": {"source": "a calculated one from the Alexandria database", "space_group": "P4/mmm", "cell": {"a": 3.65, "c": 18.027}, "sites": [["Ca", "2g", 0, 0, 0.1999], ["Ca", "2g", 0, 0, 0.4003], ["Y", "1a", 0, 0, 0], ["Au", "1d", 0.5, 0.5, 0.5], ["Au", "2h", 0.5, 0.5, 0.092], ["Au", "2h", 0.5, 0.5, 0.3004]]}}, "values": {"formation_energy_eV_per_atom": -0.839, "energy_above_hull_meV_per_atom": 35, "cohesive_energy_eV_per_atom": 3.8, "band_gap_eV": 0.0, "states_at_fermi_level_per_eV_per_atom": 0.67, "unenhanced_sommerfeld_coefficient_mJ_per_K2_per_mol_of_atoms": 1.58, "density_g_per_cm3": 8.75, "volume_Å3_per_atom": 23.43, "magnetic_order": "none", "formation_energy_with_spin_orbit_eV_per_atom": -0.852, "band_gap_with_spin_orbit_eV": 0.0, "states_at_fermi_level_with_spin_orbit_per_eV_per_atom": 0.6, "dimensions_of_bonding": 3, "is_polar": false, "nearest_neighbours_Å": {"Y–Au": 3.04, "Ca–Au": 3.12}, "neighbours": {"Ca1": "8 Au (4 at 3.13 and 4 at 3.21 Å), 1 Y at 3.60 Å and 5 Ca (4 at 3.60 and 1 at 3.61 Å)", "Ca2": "8 Au at 3.12 Å and 6 Ca (5 at 3.60 and 1 at 3.61 Å)", "Y": "8 Au at 3.04 Å, 2 Ca at 3.60 Å and 4 Y at 3.60 Å", "Au1": "8 Ca at 3.12 Å and 6 Au (2 at 3.59 and 4 at 3.60 Å)", "Au2": "4 Y at 3.04 Å, 4 Ca at 3.21 Å and 5 Au (1 at 3.32 and 4 at 3.60 Å)", "Au3": "8 Ca (4 at 3.12 and 4 at 3.13 Å) and 5 Au (1 at 3.59 and 4 at 3.60 Å)"}, "lowest_mixture_of_other_formulas": [{"formula": "CaAu", "space_group": "P2_1/m", "share_of_atoms": 0.8, "formation_energy_eV_per_atom": -0.853, "structure_is_by_analogy": true}, {"formula": "YAu", "space_group": "Cmcm", "share_of_atoms": 0.2, "formation_energy_eV_per_atom": -0.957, "structure_is_from": "the Materials Project"}], "energy_above_that_mixture_meV_per_atom": 35}, "notes_on_the_results": {"notes": ["The relaxed crystal is itself among the listed phases, one from Alexandria.", "No lower state came from starting with parallel spins."]}, "run_times": {"relaxation_and_ground_state": ["The learned potential PET-MAD, first guess at the structure, which DFT may not use (10 atoms): 9 s on 4 vCPUs (AMD EPYC).", "Our DFT code, r²SCAN single point, 5 runs (10 atoms): from 10 s (128 k-points, light settings) to 23 s (50 k-points, spin-polarised) on 4 vCPUs (AMD EPYC), summing to 84 s.", "Our DFT code, r²SCAN relaxation (10 atoms, 162 k-points, 4 steps): 8 s on 16 vCPUs (AMD EPYC).", "Our DFT code, r²SCAN single point with band energies (10 atoms, 256 k-points, bands at 124 k-points): 10 s on 16 vCPUs (AMD EPYC).", "Our DFT code, r²SCAN single point with density of states (10 atoms, 98 k-points, 784-point k-mesh for the density of states): 25 s on 4 vCPUs (AMD EPYC).", "Our DFT code, r²SCAN+SOC single point with density of states (10 atoms, 98 k-points, 784-point k-mesh for the density of states): 30 s on 16 vCPUs (AMD EPYC).", "Together these used 21 vCPU-minutes."]}}